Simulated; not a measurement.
{"subject": "A step of wet etching: the Al–N bond of Al(OH)₂(H₂O)–NH₂, attacked in water by OH⁻, with 3 further water molecules", "context": "The cluster is a free molecule that stands for one site of AlN, with no lattice to hold it. A metal starts with at most four neighbours here, fewer than it has in many solids, and so may react far more easily than its film. Its levels include its uptake of water, which is taken to be fast, so they aren't like for like with a nonmetal's. It can take up only the case's own few waters, which it shares with any second metal, so it may still have too few. The etchant is met in TMAH, KOH and ammonia baths. Clusters and etchants are crossed systematically, so this needn't be a workable etch, and one step's rate isn't a film's etch rate.", "cluster_smiles": "[OH][Al:1]([OH])(<-[OH2])[NH2:2]", "etchant_smiles": "[OH-:3]", "numbered_atoms": "1 is the centre, 2 leaves it, and 3 or an atom like it attacks. Protons on N, O, S and halogens are free to move, so the names are of the starting forms.", "total_charge": -1, "method": {"search": "A learned potential (OrbMol-v2), with a correction for the solvent that we fitted to DFT, searched at random for the complexes, intermediates and saddles, with protons passing directly or by way of the other molecules. It kept only paths on which the named etchant breaks the named bond, though a water may bind the centre too, and which leave the cluster's other bonds whole. So an attack by another of the molecules, on another bond or on a capping group may be faster. Most of that search ran on a quicker network that we taught to copy the potential, which then refined the lowest. A second search tried more of the waters on each metal, and other ways of sharing them and their protons, at the minima and saddles of the likelier paths, and a third did so again at those that then seemed to decide the barrier. DFT converged those that seemed clearly lower, and ωB97M-V chose among them. B3LYP-D4 binds each of a metal's ligands about 10 kJ/mol more weakly than ωB97M-V. That, and its liking for H₃O⁺, were then allowed for in choosing those forms, the paths and the side wells. All structures are closed shells, so no path by way of radicals, or of the solid's own electrons and holes, was searched.", "structures_and_vibrations": "B3LYP-D4 in PySCF, in a C-PCM continuum of water with SMD's radii (but at least 2 Å for metals), then converged the lowest candidates, followed each saddle downhill to both its ends by relaxations in short steps, and gave the vibrations, by differences of its forces. Its basis is def2-SVP on H to F, and def2-TZVP on heavier atoms without the main groups' f functions, with diffuse functions on N, chalcogens and halogens. Every structure, vibration and energy here is from DFT or beyond. ", "energies": "Final energies are single points by PySCF, in the def2-TZVPD basis with density fitting, in SMD's continuum of water at 25 °C, with SMD18's radii for Br and I and at least 2 Å for each metal. Elements past Kr have def2's scalar-relativistic core potentials, and there is no other relativity, no spin–orbit coupling and no counterpoise correction. The second continuum is C-PCM, with 1.2 times the van der Waals radii (1.32 Å for H, and at least 2.4 Å for metals) and no surface tensions. The values in a vacuum are on the same structures. There most ions with two or more negative charges don't bind their last electrons, which only the basis holds in. CCSD(T) is a composite estimate of its basis limit in a vacuum, with ωB97M-V's solvation energy added: Hartree–Fock in quadruple zeta, MP2's correlation extrapolated from triple and quadruple zeta (both by PySCF), and Psi4's DLPNO-CCSD(T) less its local MP2 in triple zeta, with its normal cut-offs, but for a tight one on pairs and looser ones on triples. The bases are jun-cc-pV(n+d)Z for H, B to F and Al to Cl, cc-pwCVnZ for the d block, and aug-cc-pwCVnZ less its highest diffuse shell for the heavier p block, with core potentials from Cu on. The d block's outer cores and the heavier p block's d shells are correlated, and other cores are frozen. On 14 small reactions of ours, the local approximation was 0.014 eV (0.6% of their mean size) from canonical CCSD(T) on average, and at most 0.04 eV (3%), and bound every complex a little too weakly.", "charges_and_bond_orders": "Charges, Wiberg's bond orders (both in intrinsic atomic orbitals) and frontier levels are ωB97M-V's in SMD. Atoms are numbered by their lines in that point's own structure, and angles are in degrees.", "free_energies": "A free energy adds to each method's energy the zero-point and thermal terms of a rigid rotor and harmonic oscillator, with Grimme's free-rotor entropy for soft modes, at 1 mol/L. Each state is the lowest arrangement that was found for it, with no symmetry number or entropy of conformers, so values are for one bond. Changes of conformer and of hydrogen bonds, the moves of protons away from an intermediate's centre or within the reactants' and products' complexes, and a metal's uptake of water are all taken to be fast.", "barriers_and_rates": "The barrier is the largest rise in free energy along the path, from the separate reactants, their complex, or any intermediate that is reached before that rise's top. B3LYP-D4, with estimated thermal terms, judges which minima off the path are so reached. But where such a minimum seemed deep enough to raise the barrier, and its way in lay within about 30 kJ/mol of that top, ωB97M-V at 25 °C settles it for all methods. Every method's barrier is along the path that is lowest by ωB97M-V, which needn't be its own lowest. Rates are Eyring's, with no tunnelling or recrossing. The continuum is that of pure water at 25 °C at every temperature, which is a rough stand-in for a hot or concentrated bath, and its own entropy is counted in the energy. Bringing molecules together costs a gas's entropy here, so a barrier from the separate reactants probably grows too fast with temperature, by roughly 15 kJ/mol in 100 K, and these rates give no reliable activation energy."}, "known_errors": "These calculations missed their check against measurements, in every method. On 31 measured rates of molecules in water, ωB97M-V's barriers are 13 kJ/mol (17%) off on average, which is over a hundredfold in rate. It orders 49 of 53 clearly different pairs of molecules' rates rightly, but its differences are about as far off as the measured ones are large. Against 19 etch rates of Si, Ge and their compounds, each taken as one site's barrier, it's 27 kJ/mol (30%) off, and orders only 16 of 21 clear pairs rightly, so it doesn't predict selectivities. Its 22 activation energies are 30 kJ/mol (51%) too low on average. No molecule tested an oxidation, fluoride's attack on Si, or any bond of Si or Ge but Si–O, and nothing tested HfO₂, ZrO₂, a low-k film or any III–V compound but AlN. For metals, ωB97M-V's barriers are 15 kJ/mol (29%) too low on average for eight exchanges on dissolved Al and Ga. Against nine etch rates of metals' oxides they are 44 (54%) too low, and order only 8 of 14 clear pairs rightly. Water's own path also runs in such a bath, so a barrier above water's doesn't mean that this etchant slows the step. In our own tests, three new searches in place of the one, with an earlier and less thorough way of following them up, moved 102 barriers by 4 kJ/mol (6%) on average, 13 of them by over 10, and by at most 26. Converging and vibrating the structures again in a triple-zeta basis on every atom moved 21 smaller cases' barriers by 1.2 kJ/mol (1.4%) on average, and by at most 4. The forces leave out the grid's response. Adding it, on a finer grid, moved 34 structures' free energies by 0.3 kJ/mol on average (0.4% of a typical barrier), and by at most 3.", "separate_reactants": {"about": "The zero of every level is the cluster alone at 1 mol/L, and the etchant together with its waters at 1 mol/L, each in the continuum. The cluster's form has NH₃(Al) and OH(Al) in place of the named form's NH₂(Al) and OH₂(Al), since none was found that is clearly lower by ωB97M-V. Its metal has taken up no more water there, so the other levels include any that it then binds.", "cluster": {"centre": "Al2", "centre's_charge": 1.56, "centre's_neighbours": [{"atoms": "Al2–N1", "group": "NH₃, which leaves", "length_ang": 1.962, "bond_order": 0.38, "charge": -0.83, "hydrogen_bonds_accepted": 0}, {"atoms": "Al2–O3", "group": "OH", "length_ang": 1.749, "bond_order": 0.64, "charge": -1.0, "hydrogen_bonds_accepted": 0, "angle_from_the_leaving_atom": 107}, {"atoms": "Al2–O4", "group": "OH", "length_ang": 1.744, "bond_order": 0.64, "charge": -1.0, "hydrogen_bonds_accepted": 0, "angle_from_the_leaving_atom": 100}, {"atoms": "Al2–O5", "group": "OH", "length_ang": 1.749, "bond_order": 0.64, "charge": -1.0, "hydrogen_bonds_accepted": 0, "angle_from_the_leaving_atom": 106}], "highest_filled_eV": -10.86, "lowest_empty_eV": 0.547}, "etchant_with_its_waters": {"molecules": "OH⁻ + 3 H₂O", "highest_filled_eV": -9.85}}, "mechanism": "hydrolysis, in which the metal's uptake of water isn't counted as a step of its own", "lowest_path_found": [{"point": "the reactants' complex", "molecules": "AlH₇NO₄⁻ + 3 H₂O", "free_energy_at_25_C_kJ_per_mol": {"ωB97M-V": -17.3, "PBE0-D3(BJ)": -9.5, "r²SCAN-D4": -19.9, "LC-ωPBE-D3(BJ)": -8.4, "CCSD(T)": -15.2, "ωB97M-V in C-PCM": -21.1}, "energy_without_thermal_terms_by_ωB97M-V_kJ_per_mol": -101.3, "centre": "Al2", "centre's_charge": 1.43, "centre's_neighbours": [{"atoms": "Al2–N5", "group": "NH₃, which leaves", "length_ang": 2.101, "bond_order": 0.31, "charge": -0.79, "hydrogen_bonds_accepted": 0}, {"atoms": "Al2–O1", "group": "OH", "length_ang": 1.825, "bond_order": 0.52, "charge": -0.94, "hydrogen_bonds_accepted": 1, "angle_from_the_leaving_atom": 85}, {"atoms": "Al2–O3", "group": "OH", "length_ang": 1.802, "bond_order": 0.59, "charge": -1.0, "hydrogen_bonds_accepted": 0, "angle_from_the_leaving_atom": 86}, {"atoms": "Al2–O4", "group": "OH", "length_ang": 1.87, "bond_order": 0.49, "charge": -0.96, "hydrogen_bonds_accepted": 1, "angle_from_the_leaving_atom": 175}, {"atoms": "Al2–O8", "group": "OH", "length_ang": 1.82, "bond_order": 0.52, "charge": -0.96, "hydrogen_bonds_accepted": 1, "angle_from_the_leaving_atom": 85}]}, {"point": "saddle 1", "what": "Between the two ends of its descents, Al2–N5 breaks.", "unstable_mode_per_cm": "91i", "that_mode_mostly_changes": ["Al2–N5"], "free_energy_at_25_C_kJ_per_mol": {"ωB97M-V": -13.3, "PBE0-D3(BJ)": -6.1, "r²SCAN-D4": -12.5, "LC-ωPBE-D3(BJ)": -2.3, "CCSD(T)": -13.7, "ωB97M-V in C-PCM": -24.6}, "energy_without_thermal_terms_by_ωB97M-V_kJ_per_mol": -84.5, "centre": "Al2", "centre's_charge": 1.46, "centre's_neighbours": [{"atoms": "Al2–N5", "group": "NH₃, which leaves", "length_ang": 2.796, "bond_order": 0.15, "charge": -0.83, "hydrogen_bonds_accepted": 0}, {"atoms": "Al2–O1", "group": "OH", "length_ang": 1.782, "bond_order": 0.56, "charge": -0.95, "hydrogen_bonds_accepted": 1, "angle_from_the_leaving_atom": 79}, {"atoms": "Al2–O3", "group": "OH", "length_ang": 1.8, "bond_order": 0.54, "charge": -0.94, "hydrogen_bonds_accepted": 1, "angle_from_the_leaving_atom": 177}, {"atoms": "Al2–O4", "group": "OH", "length_ang": 1.772, "bond_order": 0.61, "charge": -1.0, "hydrogen_bonds_accepted": 0, "angle_from_the_leaving_atom": 80}, {"atoms": "Al2–O8", "group": "OH", "length_ang": 1.785, "bond_order": 0.56, "charge": -0.96, "hydrogen_bonds_accepted": 1, "angle_from_the_leaving_atom": 79}]}, {"point": "the products' complex", "molecules": "AlH₄O₄⁻ + NH₃ + 3 H₂O", "free_energy_at_25_C_kJ_per_mol": {"ωB97M-V": -28.6, "PBE0-D3(BJ)": -26.7, "r²SCAN-D4": -30.8, "LC-ωPBE-D3(BJ)": -18.6, "CCSD(T)": -28.9, "ωB97M-V in C-PCM": -42.0}, "energy_without_thermal_terms_by_ωB97M-V_kJ_per_mol": -100.2, "centre": "Al2", "centre's_charge": 1.51, "centre's_neighbours": [{"atoms": "Al2–N5", "group": "NH₃, which leaves", "length_ang": 4.635, "bond_order": 0, "charge": -0.84, "hydrogen_bonds_accepted": 1}, {"atoms": "Al2–O1", "group": "OH", "length_ang": 1.77, "bond_order": 0.57, "charge": -0.96, "hydrogen_bonds_accepted": 1}, {"atoms": "Al2–O3", "group": "OH", "length_ang": 1.773, "bond_order": 0.57, "charge": -0.96, "hydrogen_bonds_accepted": 1}, {"atoms": "Al2–O4", "group": "OH", "length_ang": 1.765, "bond_order": 0.63, "charge": -1.0, "hydrogen_bonds_accepted": 0}, {"atoms": "Al2–O8", "group": "OH", "length_ang": 1.776, "bond_order": 0.57, "charge": -0.96, "hydrogen_bonds_accepted": 1}]}], "barrier": {"at_25_C_kJ_per_mol": {"ωB97M-V": 3.9, "PBE0-D3(BJ)": 3.4, "r²SCAN-D4": 7.4, "LC-ωPBE-D3(BJ)": 6.1, "CCSD(T)": 1.6, "ωB97M-V in C-PCM": 0.0}, "range_over_the_methods_kJ_per_mol": 7.4, "by_ωB97M-V_it_runs": "from the reactants' complex to saddle 1", "its_parts_by_ωB97M-V_kJ_per_mol": {"energy_in_a_vacuum": 42.1, "the_continuum": -25.4, "zero_point_energy": -8.2, "thermal_enthalpy": 2.4, "minus_T_times_entropy": -7.0}, "the_same_rise_by_the_structures'_B3LYP-D4_kJ_per_mol": 1.5}, "rates": [{"celsius": 25, "barrier_by_ωB97M-V_kJ_per_mol": 3.9, "log10_of_the_rate_per_second_with_1_mol_per_L_of_etchant": {"ωB97M-V": 12.1, "PBE0-D3(BJ)": 12.2, "r²SCAN-D4": 11.5, "LC-ωPBE-D3(BJ)": 11.7, "CCSD(T)": 12.5, "ωB97M-V in C-PCM": 12.8}}, {"celsius": 80, "barrier_by_ωB97M-V_kJ_per_mol": 2.8, "log10_of_the_rate_per_second_with_1_mol_per_L_of_etchant": {"ωB97M-V": 12.4, "PBE0-D3(BJ)": 12.2, "r²SCAN-D4": 11.9, "LC-ωPBE-D3(BJ)": 11.6, "CCSD(T)": 12.8, "ωB97M-V in C-PCM": 12.9}}], "net_reaction": {"about": "That bond's reaction with the neutral reagent, between separate molecules in the continuum with no explicit water, each at 1 mol/L but for water, which is pure. The form of [NH2][Al]([OH])([OH])<-[OH2] that is used has NH₃(Al) and OH(Al) in place of the named form's NH₂(Al) and OH₂(Al), since none was found that is clearly lower by ωB97M-V. Against eight measured equilibria, ωB97M-V's net reactions are 28 kJ/mol (109%) too favourable for the four in which HF replaces a borate's OH, and 6 (47%) off on average for the rest.", "smiles": "O + [NH2][Al]([OH])([OH])<-[OH2] >> N + [OH][Al]([OH])([OH])<-[OH2]", "free_energy_at_25_C_kJ_per_mol": {"ωB97M-V": 25.0, "PBE0-D3(BJ)": 29.3, "r²SCAN-D4": 26.3, "LC-ωPBE-D3(BJ)": 30.5, "CCSD(T)": 25.6, "ωB97M-V in C-PCM": 25.1}, "energy_without_thermal_terms_by_ωB97M-V_kJ_per_mol": 41.6}, "starts_in_the_search": 11751, "series": ["Al(OH)₂(H₂O) bound to an element of group V, in which what changes is the group that leaves", "M(OH)₂(H₂O)–NH₂, in which what changes is the element M", "Al(OH)₂(H₂O)–NH₂ with each etchant"], "structures_ang": {"the separate cluster": ["N 0.044 1.332 0.649", "Al 0.070 -0.486 -0.088", "O 0.920 -0.395 -1.613", "O 0.984 -1.314 1.146", "O -1.597 -1.011 -0.168", "H -0.471 1.987 0.052", "H -0.399 1.371 1.574", "H 0.423 -0.130 -2.399", "H 1.140 -2.263 1.052", "H 0.987 1.721 0.762", "H -2.101 -0.812 -0.968"], "the reactants' complex": ["O -1.139 -0.921 -0.086", "Al 0.498 -0.681 -0.855", "O 1.138 -2.037 -1.855", "O -0.129 0.391 -2.254", "N 1.218 -1.741 0.810", "O -1.362 -0.118 2.425", "O -1.229 2.530 -0.984", "O 1.614 0.641 -0.289", "O 0.169 2.066 1.525", "H -1.841 -0.472 -0.576", "H 1.029 -1.895 -2.804", "H -0.828 2.451 -0.094", "H -0.776 -0.039 -2.829", "H 0.785 -2.663 0.902", "H 2.227 -1.897 0.757", "H -2.296 0.070 2.597", "H 1.045 -1.251 1.691", "H -0.851 1.754 -1.483", "H -1.329 -0.456 1.478", "H 1.695 1.347 -0.944", "H 0.759 1.540 0.922", "H -0.397 1.381 1.945"], "saddle 1": ["O -0.076 0.395 1.296", "Al -0.127 -1.023 0.218", "O 1.639 -1.143 -0.109", "O -0.484 -2.596 0.949", "N -2.848 -0.701 0.778", "O 1.230 2.483 0.159", "O 0.060 1.718 -2.306", "O -0.777 -0.750 -1.422", "O 3.430 0.805 -0.260", "H -0.928 0.653 1.669", "H 1.910 -1.873 -0.680", "H -0.255 0.822 -2.025", "H -1.411 -2.742 1.178", "H -3.196 0.211 0.470", "H -3.438 -1.399 0.319", "H 0.709 1.773 0.620", "H -3.064 -0.763 1.777", "H 0.478 2.077 -1.492", "H 2.101 2.048 0.020", "H -1.741 -0.753 -1.481", "H 4.011 0.713 0.510", "H 2.778 0.044 -0.188"], "the products' complex": ["O -0.885 -0.519 1.535", "Al -0.383 -1.852 0.485", "O 1.379 -1.866 0.680", "O -1.180 -3.322 1.048", "N -1.013 2.633 -0.504", "O 0.914 1.515 1.880", "O 0.316 0.819 -2.134", "O -0.716 -1.559 -1.235", "O 2.409 0.469 -0.310", "H -1.795 -0.205 1.454", "H 1.848 -2.639 0.340", "H -0.084 -0.045 -1.862", "H -1.132 -4.097 0.472", "H -1.011 3.624 -0.752", "H -1.984 2.380 -0.309", "H 0.232 0.800 1.808", "H -0.498 2.539 0.377", "H -0.190 1.500 -1.602", "H 1.529 1.295 1.148", "H -1.620 -1.712 -1.540", "H 1.748 0.656 -1.019", "H 2.116 -0.412 0.039"]}, "run_times": ["search by a learned potential (OrbMol-v2) plus a model of solvation, 8 runs (11 to 22 atoms): 48 to 1,671 s each on 16 vCPUs (AMD EPYC, Intel Xeon).", "convergence of saddles, with the descents to their ends, by B3LYP-D4 in C-PCM water, in PySCF (22 atoms): 837 s on 8 vCPUs (AMD EPYC).", "relaxation of the lowest candidates by B3LYP-D4 in C-PCM water, in PySCF, 2 runs (22 atoms): 242 to 247 s each on 8 vCPUs (Intel Xeon).", "vibrations by B3LYP-D4 in C-PCM water, in PySCF, 3 runs (22 atoms): 328 to 498 s each on 16 vCPUs (AMD EPYC, Intel Xeon).", "def2-TZVPD single points in PySCF, in four functionals in SMD water, and in ωB97M-V also in C-PCM and a vacuum, 8 runs (3 to 22 atoms): 14 to 522 s each on 4 vCPUs (AMD EPYC, Intel Xeon).", "relaxation of the lowest candidates by B3LYP-D4 in C-PCM water, in PySCF, 5 runs (3 to 11 atoms): 17 to 145 s each on 4 vCPUs (AMD EPYC, Intel Xeon).", "vibrations by B3LYP-D4 in C-PCM water, in PySCF, 5 runs (3 to 11 atoms): 7 to 184 s each on 4 vCPUs (AMD EPYC, Intel Xeon).", "search by a learned potential (OrbMol-v2) plus a model of solvation, 3 runs (3 to 10 atoms): 10 to 229 s each on 4 vCPUs (AMD EPYC)."]}